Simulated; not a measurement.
{"formula": "Mg2Rh5Si2Sb", "space_group": "P4/mbm", "property": "band gap", "method": {"name": "HSE06, without phonons or spin–orbit coupling, but for the values that name the coupling", "program": "dft", "known_error": "In our tests HSE06 closed several narrow gaps, of up to 0.3 eV, and an optical one of 0.75 eV. A zero can also be false where the real crystal has a lower symmetry."}, "structure": {"cell": {"a": 9.465, "c": 3.417}, "sites": [["Mg", "4g", 0.1718, 0.6718, 0], ["Rh", "2c", 0, 0.5, 0.5], ["Rh", "8j", 0.0749, 0.2107, 0.5], ["Si", "4g", 0.3743, 0.8743, 0], ["Sb", "2a", 0, 0, 0]], "relaxed_in": "r²SCAN", "starting_structure": "a calculated one from the Alexandria database"}, "values": {"band_gap_eV": 0.0, "band_gap_with_spin_orbit_eV": 0.0}, "ground_state": {"method": "r²SCAN", "program": "dft", "energy_above_hull_meV_per_atom": 37, "band_gap_eV": 0.0, "band_gap_with_spin_orbit_eV": 0.0, "magnetic_order": "none"}, "notes_on_the_results": {"notes": ["When HSE06 is made self-consistent with spin–orbit coupling, there is still no gap."]}, "run_times": {"this_property": ["HSE06 single point with band energies (20 atoms, 72 k-points, bands at 7 k-points): 82 s on 16 vCPUs (Intel Xeon).", "r²SCAN+SOC single point with band energies (20 atoms, 90 k-points, with a search for the band edges over many further k-points): 58 s on 16 vCPUs (Intel Xeon).", "HSE06+SOC single point with band energies (20 atoms, 72 k-points, bands at 2 k-points): 19 min on 16 vCPUs (Intel Xeon).", "Together these used 5.6 vCPU-hours."]}}